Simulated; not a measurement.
{"formula": "Y2MnGa3", "space_group": "P6_3/mmc", "property": "magnetic ground state among collinear orders", "method": {"name": "r²SCAN", "program": "dft", "known_error": "On metals of V to Ni other than oxides and halides in our tests, it told rightly whether a magnet has a net moment or is an antiferromagnet in 82 of 96, made strong magnets' net moments 14% too large on average, and gave moments to 13 of 22 that have no magnetic order. Its competing phases and elements may have used any of our builds. Put on one zero, their energies agreed within 0.13 meV per atom in nine of ten, but about one magnetic run in fifty ended in another state."}, "notes": ["The moments are spins alone, and a site's is that within a sphere whose radius is about 0.4 of its atom's shortest bond.", "The polarisation is averaged over about 0.1 eV.", "Moments that are too large can reverse the polarisation's sign, as they do in iron.", "In our tests r²SCAN made most magnetic metals' net moments too large, a few by over half. A weak moment can be several times too large, and even a large one may not be real."], "caution": "Some of these results are doubtful; see the notes after them.", "values": {"magnetic_order": "ferromagnetic", "kind_of_order_is_decided_in_this_method": true, "net_moment_μB_per_formula_unit": 3.42, "magnetisation_T": 0.34, "site_moments_μB": {"Y": -0.06, "Mn": 3.73, "Ga": -0.04}, "spin_polarisation_at_fermi_level_percent": 21, "list_of_orders": [{"order": "parallel spins", "energy_meV_per_magnetic_atom": 0}, {"order": "spins opposed in none of the Mn–Mn pairs at 4.29 Å and 2/3 at 5.60 Å", "energy_meV_per_magnetic_atom": 5.6}, {"order": "spins opposed in half of the Mn–Mn pairs at 4.29 Å and 2/3 at 5.60 Å", "energy_meV_per_magnetic_atom": 52}, {"order": "spins opposed in half of the Mn–Mn pairs at 4.29 Å and none at 5.60 Å", "energy_meV_per_magnetic_atom": 57}, {"order": "spins opposed in all of the Mn–Mn pairs at 4.29 Å and 2/3 at 5.60 Å", "energy_meV_per_magnetic_atom": 82}]}, "structure": {"cell": {"a": 5.596, "c": 8.588}, "sites": [["Y", "4f", "1/3", "2/3", 0.0589], ["Mn", "2a", 0, 0, 0], ["Ga", "6h", 0.8315, 0.663, 0.25]], "relaxed_in": "r²SCAN", "starting_structure": "a calculated one from the Alexandria database"}, "ground_state": {"method": "r²SCAN", "program": "dft", "energy_above_hull_meV_per_atom": 64}, "notes_on_the_results": {"notes": ["By their coarse meshes of k-points, the list's energies can be several meV off.", "This is the lowest state found from six collinear starts. The list's distances and energies, per Mn, are from rougher runs with fewer k-points, on the structure relaxed from parallel spins. With the two compared states relaxed and with the full k-points, the best other state lies 7.6 meV per Mn higher. The list leaves out further states, from +167 up."]}}